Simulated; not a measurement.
{"formula": "OsOCl2", "space_group": "Immm", "property": "dielectric response", "method": {"name": "r²SCAN+rVV10 finite displacements for the vibrations and the Born charges, by forces and Berry phases, and HSE06 perturbation theory for the electronic permittivity, at 0 K, in its magnetic order and averaged over that order's domains", "program": "dft", "known_error": "In our tests of this method on magnetic insulators in which HSE06 gave a value, most of them with a U, the electronic permittivity was typically 5% from the measured one (12 crystals, whose mean errors reached 10%), and the static one typically 7% (15, many measured at room temperature, whose mean errors reached 21%), but no tested crystal was made of layers or chains or had a moment on a 4d or 5d metal."}, "notes": ["Perturbation theory here doesn't take r²SCAN with spin, so the electronic permittivity is HSE06's, on the same structure.", "The indices and the reflectance, at normal incidence, hold well below the gap and above the vibrations, and the polarisability is by Clausius and Mossotti's relation. A single permittivity is a mean over directions, and the single index and the reflectance follow from the mean electronic permittivity. The principal indices are listed lowest first, and the birefringence is their spread.", "Tensors have x along a and y in the plane of a and b, and a Born tensor is that of the atom at its site's listed position, with a row for each direction of the field.", "The listed frequencies are harmonic, at Γ and transverse, with each degenerate set given once. Stability away from Γ wasn't calculated.", "The values leave out spin–orbit coupling.", "The remaining notes are on the crystal's structure and ground state.", "Without a U, the gap in r²SCAN+rVV10 of a compound with moments on an open d shell can be several times too narrow.", "r²SCAN+rVV10 can choose the wrong magnetic order, or give one to a crystal that really has none."], "caution": "Some of these results are doubtful; see the notes after them.", "structure": {"cell": {"a": 3.59, "b": 3.694, "c": 10.991}, "sites": [["Os", "2a", 0, 0, 0], ["O", "2d", 0.5, 0, 0.5], ["Cl", "4j", 0.5, 0, 0.1435]], "relaxed_in": "r²SCAN+rVV10", "starting_structure": "a calculated one from the Materials Project"}, "values": {"static_permittivity": 17.7, "electronic_permittivity": 13.1, "ionic_permittivity": 4.68, "refractive_index": 3.61, "principal_refractive_indices": [1.943, 2.409, 5.441], "birefringence": 3.498, "reflectance_below_the_gap": 0.321, "electronic_polarisability_Å3_per_formula_unit": 13.9, "static_permittivity_tensor": [[7.73, 0, 0], [0, 41.4, 0], [0, 0, 4.14]], "electronic_permittivity_tensor": [[5.8, 0, 0], [0, 29.6, 0], [0, 0, 3.78]], "born_charges_e": [{"site": "Os", "mean": 6.37, "tensor": [[3.82, 0, 0], [0, 13.56, 0], [0, 0, 1.71]]}, {"site": "O", "mean": -4.49, "tensor": [[-0.73, 0, 0], [0, -12.33, 0], [0, 0, -0.43]]}, {"site": "Cl", "mean": -0.94, "tensor": [[-1.55, 0, 0], [0, -0.61, 0], [0, 0, -0.64]]}], "infrared_active_frequencies_cm-1": [186, 274, 282, 458, 463, 815], "permittivity_that_each_adds": [0.39, 0.11, 0.61, 0.02, 0.03, 3.53], "other_optical_frequencies_cm-1": [145, 301, 321], "highest_polar_longitudinal_frequency_cm-1": 950}, "ground_state": {"method": "r²SCAN+rVV10", "program": "dft", "energy_above_hull_meV_per_atom": 0, "magnetic_order": "antiferromagnetic"}, "notes_on_the_results": {"notes": ["Light that passes straight through the layers has indices of 2.409 and 5.441, which differ by 3.032.", "For a field straight across the layers the static permittivity is 4.14. Of the 4.68 that the ions add to the mean permittivity, 3.53 comes from the vibration at 815 cm⁻¹ (kinetic energy 93% O), 0.61 from that at 282 cm⁻¹ (72% Cl and 28% Os) and 0.39 from that at 186 cm⁻¹ (74% Cl and 24% Os). The polar vibrations' mean frequency, weighted by what each adds and taken over inverse squares, is 426 cm⁻¹.", "The lowest optical vibration's kinetic energy is 100% Cl, and the highest one's 93% O.", "Where the gap without exact exchange is narrow or closed, as it is here, HSE06's electronic permittivity can be far off.", "Whether it has a gap depends on its magnetic state, since it is a metal in at least one other that was tried.", "The structure's symmetry forbids piezoelectricity.", "For comparison, the crystal was relaxed again and calculated wholly in PBEsol, with a U of 2.5 eV on Os, without dispersion forces. Its volume there is 7.2% larger. Its gap on the k-mesh is then 0.93 eV. That gives a mean electronic permittivity of 19.69 and a static one of 22.5, with the lowest vibration at 134 cm⁻¹. That relaxation, and any run in PBEsol with phonons or Berry phases, count in this record's times, but not in its values.", "The remaining notes are on the crystal's structure and ground state.", "The ground state leaves out spin–orbit coupling, which is strong on Os, and can change or remove the moments, and with them the order and any gap.", "By the formula's charges, its Os has four 5d electrons, and in an octahedron spin–orbit coupling usually leaves such an ion with no moment (J = 0). So the real crystal may well have no moments on Os, and no order of them. In our tests K₂OsBr₆ and Ba₂YIrO₆ kept their moments even with the coupling, though both are really non-magnetic (Warzanowski et al., doi:10.1103/PhysRevB.108.125120, 2023; and Hammerath et al., arXiv:1707.06027, 2017)."]}, "run_times": {"this_property": ["r²SCAN+rVV10 finite-difference Γ-point phonons with their ground state (8 atoms, 288 k-points, spin-polarised): 1.7 min on 16 vCPUs (AMD EPYC).", "r²SCAN+rVV10 single point with Berry-phase polarisation, 8 runs (8 atoms, 7×7×7 k-mesh, spin-polarised): 7 to 21 s each on 16 vCPUs (AMD EPYC), summing to 2.3 min.", "HSE06 single point (8 atoms, 72 k-points, spin-polarised): 17 s on 16 vCPUs (AMD EPYC).", "HSE06 DFPT permittivity and Born charges with their ground state (8 atoms, 72 k-points, 768-point k-mesh for the field's response in a reduced basis, 1,600-point k-mesh for the sum of the electric susceptibility, 48-point k-mesh for the exact exchange in that response, spin-polarised): 3.0 h on 32 vCPUs (AMD EPYC).", "PBEsol+U single point, 5 runs (8 atoms, spin-polarised): from 5 s (36 k-points, light settings) to 19 s (288 k-points) on 4 vCPUs (AMD EPYC), summing to 46 s.", "PBEsol+U search for the lowest filling of the orbitals, 2 runs (8 atoms, 3×3×3 k-mesh, spin-polarised, light settings): 3 to 6 s each on 4 vCPUs (AMD EPYC).", "PBEsol+U relaxation, 2 runs (8 atoms, spin-polarised): 16 s (60 k-points, 5 steps) and 20 s (81 k-points, 8 steps) on 4 vCPUs (AMD EPYC).", "PBEsol+U relaxation, 2 runs (8 atoms, spin-polarised): 9 s (120 k-points, 3 steps) and 13 s (288 k-points, 4 steps) on 16 vCPUs (AMD EPYC).", "PBEsol+U single point with band energies, 2 runs (8 atoms, 288 k-points, spin-polarised): 11 s (bands at 51 k-points) and 16 s (bands at 267 k-points) on 16 vCPUs (AMD EPYC).", "PBEsol+U single point with band energies (8 atoms, 288 k-points, bands at 47 k-points, spin-polarised): 19 s on 4 vCPUs (AMD EPYC).", "PBEsol+U DFPT Γ-point phonons, permittivity and Born charges with their ground state (8 atoms, 144 k-points, 594-point k-mesh for the density and further k-points of its own for the field's response, spin-polarised): 95 s on 16 vCPUs (AMD EPYC).", "Together these used 99 vCPU-hours."]}}